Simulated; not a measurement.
{"material": "amorphous Mg₀.₆Ti₀.₄O₁.₄ on GaAs", "family": "amorphous insulators on silicon, germanium and other cubic channels", "design": {"channel": "GaAs", "host": "Mg", "guest": "Ti", "share": 0.4, "nitrogen": 0}, "what": "one periodic stack of amorphous Mg₀.₆Ti₀.₄O₁.₄ and GaAs(001), with two interfaces", "formula": "Ga48Mg36Ti24As40O96", "method": "A stack is periodic, with two abrupt interfaces on GaAs(001), and has no native oxide, interlayer, hydrogen or fixed charge. Both of the channel's faces end in Ga. The insulator has just enough extra anions to take the electrons of the faces' cut bonds. The insulator was melted and quenched between the faces by the learned potential PET-MAD, with every mass set to 25 u, under restraints that keep the channel whole, its back bonds free of anions, the anions apart and the film unpolarised. Then r²SCAN relaxed it for up to about eight steps at one k-point, with the channel's inner planes held, and lined up the two sides by the potentials at their atoms. The insulator's edges are medians over 6 cells of the glass alone, which PET-MAD quenched and r²SCAN relaxed. They are from PBE0 with 1/ε∞ of exact exchange, in one snapshot of PET-MAD's zero-point and 300 K vibrations. The channel's edges are HSE06's at r²SCAN's lattice, with the valence edge raised as spin–orbit coupling raises r²SCAN's. The code is our DFT code, but for the channel's lattice and spin–orbit shift and the glass's ε∞, which are VASP's.", "check_against_measurements": {"summary": "This method failed its check, against internal photoemission from one group on 12 channels and photoemission from seven groups on silicon. Between channels, a change in the insulator's conduction edge over the channel's valence edge was 0.68 eV off (root mean square), where 0.5 was allowed and predicting no change gives 0.70. A change of insulator was 0.69 eV off for electrons, against 0.64, and 0.87 for holes, against 0.92. Without silica, both were about twice as far off as predicting no change. Against internal photoemission, the conduction edges of insulators other than silica lay 0.5 eV too low on silicon, on average, and 0.5 eV too high on germanium. Barriers for holes were 0.7 eV too high on average, and Al₂O₃'s and HfO₂'s on silicon 0.9 to 2.3 eV too high. Nine of the alloy channels weren't compared, SiGe among them. The channel's gap, which the barrier for electrons subtracts, is unchecked, as are the density, the permittivity and the bonds.", "properties": {}}, "caveats": ["The potential feels no long-range field, and it sets where the ions near the interface end up, and so the interface's dipole. Melting eight pairs again in r²SCAN moved their mean barriers by up to 0.7 eV, and the standard errors leave that out.", "A stack has a gap if r²SCAN gives it over 0.3 eV at its one k-point. The others are averaged in, and the mean is unsound if they are the majority.", "By our own rule, a cell is partly crystallised if its cations' strongest Bragg peak is over half a perfect crystal's. Glassy ones have 0.15 to 0.4 of it, and some lie between.", "The hybrid's gaps of these glasses can miss those of real films by about 2 eV either way. Silica's is 9.9 eV against a measured 8.9 (Afanas'ev and Stesmans, 2000)."], "this_stack": {"electron_barrier_ev": 2.088, "hole_barrier_ev": 2.53, "r2scan_gap_at_one_k_point_ev": 1.71}, "mean_of_all_stacks": {"electron_barrier_ev": 1.76, "hole_barrier_ev": 2.858, "percent_with_a_gap": 100.0}, "partly_crystallised": false, "strongest_bragg_peak_of_the_cations": 0.25, "mean_atom_of_the_channel_faces": {"bonds_to_insulator_anions": 1.938, "bonds_to_insulator_cations": 0.375, "bonds_along_the_face": 0.0, "share_with_under_four_bonds": 0.062}, "largest_force_left_ev_angstrom": 0.11, "quench_ps": 14.4, "structure_from_learned_potential": {"lattice_angstrom": [[11.336, 0.0, 0.0], [0.0, 11.336, 0.0], [0.0, 0.0, 31.787]], "sites_fractional": [["Ga", 0.9835, 0.9871, 0.4483], ["Ga", 0.2886, 0.2528, 0.4394], ["Ga", 0.0072, 0.4941, 0.456], ["Ga", 0.2889, 0.8122, 0.4541], ["Ga", 0.5164, 0.0113, 0.4329], ["Ga", 0.7054, 0.2317, 0.4459], ["Ga", 0.4906, 0.4916, 0.4458], ["Ga", 0.7825, 0.7751, 0.4454], ["As", 0.1272, 0.371, 0.4073], ["As", 0.3864, 0.1285, 0.3904], ["As", 0.1295, 0.8811, 0.405], ["As", 0.374, 0.6416, 0.4089], ["As", 0.6243, 0.3825, 0.4001], ["As", 0.8689, 0.129, 0.4052], ["As", 0.6377, 0.8692, 0.3987], ["As", 0.8869, 0.6219, 0.4043], ["Ga", 0.9983, 0.2509, 0.3595], ["Ga", 0.2472, 0.9997, 0.3552], ["Ga", 0.0051, 0.749, 0.3584], ["Ga", 0.2476, 0.5049, 0.361], ["Ga", 0.509, 0.2605, 0.3524], ["Ga", 0.7559, 0.0044, 0.3564], ["Ga", 0.5008, 0.7487, 0.3576], ["Ga", 0.7576, 0.5079, 0.3574], ["As", 0.125, 0.125, 0.3121], ["As", 0.375, 0.375, 0.3121], ["As", 0.125, 0.625, 0.3121], ["As", 0.375, 0.875, 0.3121], ["As", 0.625, 0.125, 0.3121], ["As", 0.875, 0.375, 0.3121], ["As", 0.625, 0.625, 0.3121], ["As", 0.875, 0.875, 0.3121], ["Ga", 0.0, 0.0, 0.2675], ["Ga", 0.25, 0.25, 0.2675], ["Ga", 0.0, 0.5, 0.2675], ["Ga", 0.25, 0.75, 0.2675], ["Ga", 0.5, 0.0, 0.2675], ["Ga", 0.75, 0.25, 0.2675], ["Ga", 0.5, 0.5, 0.2675], ["Ga", 0.75, 0.75, 0.2675], ["As", 0.125, 0.375, 0.2229], ["As", 0.375, 0.125, 0.2229], ["As", 0.125, 0.875, 0.2229], ["As", 0.375, 0.625, 0.2229], ["As", 0.625, 0.375, 0.2229], ["As", 0.875, 0.125, 0.2229], ["As", 0.625, 0.875, 0.2229], ["As", 0.875, 0.625, 0.2229], ["Ga", 0.0, 0.25, 0.1783], ["Ga", 0.25, 0.0, 0.1783], ["Ga", 0.0, 0.75, 0.1783], ["Ga", 0.25, 0.5, 0.1783], ["Ga", 0.5, 0.25, 0.1783], ["Ga", 0.75, 0.0, 0.1783], ["Ga", 0.5, 0.75, 0.1783], ["Ga", 0.75, 0.5, 0.1783], ["As", 0.125, 0.125, 0.1337], ["As", 0.375, 0.375, 0.1337], ["As", 0.125, 0.625, 0.1337], ["As", 0.375, 0.875, 0.1337], ["As", 0.625, 0.125, 0.1337], ["As", 0.875, 0.375, 0.1337], ["As", 0.625, 0.625, 0.1337], ["As", 0.875, 0.875, 0.1337], ["Ga", 0.9932, 0.0082, 0.0894], ["Ga", 0.2448, 0.2571, 0.0888], ["Ga", 0.9984, 0.5013, 0.0884], ["Ga", 0.2503, 0.7478, 0.0887], ["Ga", 0.4998, 0.9998, 0.09], ["Ga", 0.7469, 0.254, 0.0893], ["Ga", 0.4946, 0.5063, 0.0863], ["Ga", 0.744, 0.7537, 0.0889], ["As", 0.1187, 0.3752, 0.0412], ["As", 0.3798, 0.1364, 0.047], ["As", 0.1183, 0.8797, 0.0467], ["As", 0.3625, 0.626, 0.0387], ["As", 0.6268, 0.3806, 0.0435], ["As", 0.8673, 0.1295, 0.0433], ["As", 0.6168, 0.8758, 0.0421], ["As", 0.8659, 0.6261, 0.046], ["Ga", 0.9746, 0.2671, 0.9973], ["Ga", 0.2795, 0.9793, 0.0137], ["Ga", 0.9968, 0.7451, 0.0047], ["Ga", 0.2014, 0.5231, 0.9932], ["Ga", 0.52, 0.2401, 0.0003], ["Ga", 0.718, 0.0274, 0.0009], ["Ga", 0.4712, 0.7753, 0.9959], ["Ga", 0.7701, 0.4827, 0.9978], ["Mg", 0.1389, 0.2051, 0.7569], ["Ti", 0.8915, 0.271, 0.5214], ["O", 0.6233, 0.1397, 0.9742], ["O", 0.0174, 0.3517, 0.8813], ["Ti", 0.9055, 0.6214, 0.7649], ["O", 0.1089, 0.8107, 0.8487], ["Ti", 0.261, 0.7503, 0.849], ["O", 0.4158, 0.8067, 0.8602], ["O", 0.3339, 0.6196, 0.6651], ["Mg", 0.994, 0.2609, 0.6269], ["O", 0.6858, 0.7761, 0.5682], ["O", 0.8301, 0.1753, 0.8833], ["O", 0.8113, 0.6957, 0.7212], ["O", 0.8995, 0.9441, 0.877], ["O", 0.0994, 0.1089, 0.8634], ["Ti", 0.7016, 0.7664, 0.6241], ["Mg", 0.3777, 0.8774, 0.915], ["Ti", 0.3293, 0.4115, 0.5197], ["O", 0.7827, 0.3325, 0.7921], ["O", 0.9202, 0.5553, 0.6537], ["Ti", 0.5633, 0.3709, 0.7339], ["Ti", 0.8704, 0.3059, 0.7386], ["O", 0.2757, 0.557, 0.5305], ["Ti", 0.7929, 0.6134, 0.8524], ["O", 0.9576, 0.8127, 0.9531], ["O", 0.491, 0.7224, 0.942], ["O", 0.7585, 0.9744, 0.9484], ["O", 0.845, 0.3592, 0.5963], ["Ti", 0.6655, 0.3221, 0.8298], ["Mg", 0.6813, 0.7663, 0.7526], ["Mg", 0.9605, 0.9738, 0.6313], ["O", 0.5402, 0.521, 0.5002], ["O", 0.9852, 0.8946, 0.5748], ["Mg", 0.512, 0.0606, 0.8386], ["Ti", 0.8364, 0.8626, 0.9182], ["O", 0.3777, 0.0407, 0.6893], ["Mg", 0.9234, 0.3719, 0.8261], ["Mg", 0.1253, 0.9097, 0.5436], ["O", 0.8007, 0.152, 0.7335], ["O", 0.7042, 0.6036, 0.6382], ["O", 0.706, 0.3709, 0.7094], ["O", 0.2482, 0.7573, 0.9113], ["O", 0.1363, 0.0347, 0.6553], ["O", 0.4452, 0.4374, 0.7], ["O", 0.5586, 0.4038, 0.7967], ["O", 0.1667, 0.693, 0.588], ["Mg", 0.4519, 0.205, 0.5849], ["O", 0.962, 0.9259, 0.707], ["O", 0.3628, 0.0561, 0.8738], ["O", 0.848, 0.8197, 0.6364], ["Ti", 0.2691, 0.1375, 0.6663], ["O", 0.6028, 0.1125, 0.466], ["O", 0.7068, 0.5304, 0.5575], ["O", 0.4394, 0.3526, 0.5532], ["O", 0.3298, 0.2174, 0.6252], ["Ti", 0.6154, 0.6496, 0.5293], ["Ti", 0.4434, 0.3438, 0.9056], ["O", 0.377, 0.6037, 0.759], ["O", 0.9354, 0.5975, 0.5722], ["Ti", 0.8592, 0.0055, 0.7442], ["O", 0.2513, 0.2458, 0.7098], ["Mg", 0.3543, 0.6183, 0.9225], ["Ti", 0.3383, 0.015, 0.5143], ["O", 0.8878, 0.3859, 0.9735], ["O", 0.6265, 0.6142, 0.852], ["O", 0.2414, 0.4957, 0.9388], ["Mg", 0.3141, 0.7128, 0.5524], ["Mg", 0.2098, 0.6703, 0.7441], ["O", 0.4704, 0.0326, 0.5478], ["O", 0.8668, 0.8905, 0.4732], ["Mg", 0.431, 0.884, 0.6708], ["O", 0.6181, 0.2247, 0.5777], ["Mg", 0.8915, 0.9673, 0.5307], ["Mg", 0.7713, 0.1892, 0.5998], ["O", 0.7346, 0.5414, 0.9472], ["O", 0.9964, 0.2212, 0.4844], ["O", 0.9959, 0.2833, 0.7755], ["Ti", 0.4523, 0.6072, 0.7113], ["Mg", 0.631, 0.0974, 0.7557], ["Mg", 0.7821, 0.045, 0.8406], ["O", 0.9319, 0.5384, 0.8148], ["Ti", 0.0297, 0.459, 0.6831], ["O", 0.1959, 0.3261, 0.5226], ["O", 0.4304, 0.3015, 0.959], ["O", 0.153, 0.5193, 0.7123], ["Mg", 0.8642, 0.5884, 0.5156], ["Mg", 0.6425, 0.1315, 0.526], ["Ti", 0.4329, 0.8402, 0.7716], ["Mg", 0.3719, 0.1271, 0.7473], ["O", 0.7202, 0.2894, 0.5006], ["O", 0.0342, 0.6142, 0.493], ["Mg", 0.0466, 0.6512, 0.8351], ["Ti", 0.9854, 0.1946, 0.8962], ["O", 0.9481, 0.6209, 0.8889], ["Mg", 0.9946, 0.7411, 0.6024], ["Mg", 0.2737, 0.4119, 0.6801], ["Ti", 0.826, 0.5157, 0.6044], ["Mg", 0.5981, 0.8041, 0.857], ["O", 0.7417, 0.7481, 0.8936], ["O", 0.9637, 0.3043, 0.6905], ["O", 0.2945, 0.307, 0.8777], ["O", 0.6488, 0.1588, 0.8148], ["O", 0.7759, 0.4397, 0.8636], ["Mg", 0.7512, 0.542, 0.697], ["Ti", 0.132, 0.934, 0.7013], ["Mg", 0.1065, 0.5688, 0.5468], ["O", 0.6023, 0.5782, 0.7354], ["Ti", 0.1222, 0.1751, 0.5227], ["O", 0.0193, 0.2263, 0.5623], ["Mg", 0.6071, 0.6068, 0.916], ["O", 0.7304, 0.6841, 0.4903], ["Ti", 0.2578, 0.1598, 0.854], ["O", 0.049, 0.0148, 0.501], ["O", 0.8913, 0.1234, 0.6323], ["O", 0.3465, 0.8284, 0.6148], ["Mg", 0.0786, 0.7129, 0.9216], ["O", 0.9103, 0.0133, 0.7972], ["O", 0.0775, 0.7836, 0.6561], ["O", 0.9001, 0.4831, 0.7326], ["O", 0.2782, 0.142, 0.4835], ["O", 0.812, 0.1164, 0.5402], ["O", 0.5564, 0.7673, 0.7961], ["O", 0.0964, 0.6406, 0.9792], ["O", 0.1582, 0.0332, 0.7425], ["O", 0.2596, 0.8444, 0.5129], ["Mg", 0.6124, 0.3821, 0.5413], ["Mg", 0.1778, 0.4399, 0.8856], ["Ti", 0.2383, 0.7356, 0.6421], ["O", 0.0433, 0.697, 0.7644], ["O", 0.2747, 0.1798, 0.7987], ["O", 0.2199, 0.0547, 0.5526], ["O", 0.3742, 0.9051, 0.9768], ["O", 0.2526, 0.8176, 0.6999], ["Mg", 0.5384, 0.5829, 0.7988], ["O", 0.3766, 0.3772, 0.4628], ["O", 0.0218, 0.1836, 0.9504], ["O", 0.5718, 0.2628, 0.8835], ["Mg", 0.6725, 0.1156, 0.9136], ["O", 0.2851, 0.7933, 0.7895], ["O", 0.2102, 0.5927, 0.8504], ["Mg", 0.5053, 0.8695, 0.5799], ["O", 0.1192, 0.3921, 0.642], ["O", 0.9071, 0.4255, 0.4984], ["Mg", 0.8755, 0.4668, 0.9168], ["O", 0.6354, 0.9793, 0.8698], ["O", 0.7952, 0.7028, 0.8029], ["O", 0.4035, 0.9325, 0.4649], ["O", 0.5204, 0.2195, 0.7374], ["Mg", 0.9296, 0.7613, 0.6862], ["O", 0.47, 0.4984, 0.9036], ["O", 0.4809, 0.7326, 0.5416], ["O", 0.716, 0.9394, 0.7486], ["O", 0.4872, 0.7872, 0.7185], ["O", 0.467, 0.9997, 0.779], ["Mg", 0.0299, 0.9576, 0.8373], ["O", 0.5782, 0.8626, 0.637]]}, "structure_after_r2scan": {"lattice_angstrom": [[11.336, 0.0, 0.0], [0.0, 11.336, 0.0], [0.0, 0.0, 31.787]], "sites_fractional": [["Ga", 0.9839, 0.9841, 0.448], ["Ga", 0.2879, 0.2492, 0.4392], ["Ga", 0.0106, 0.4937, 0.4544], ["Ga", 0.29, 0.8073, 0.4529], ["Ga", 0.5169, 0.0078, 0.4317], ["Ga", 0.7063, 0.2279, 0.444], ["Ga", 0.4922, 0.4885, 0.4464], ["Ga", 0.7841, 0.7697, 0.4454], ["As", 0.1294, 0.369, 0.4067], ["As", 0.3866, 0.1263, 0.3901], ["As", 0.1304, 0.8788, 0.4048], ["As", 0.3751, 0.6381, 0.409], ["As", 0.6249, 0.3813, 0.3997], ["As", 0.8691, 0.1254, 0.4045], ["As", 0.6386, 0.8647, 0.3988], ["As", 0.8883, 0.6198, 0.4034], ["Ga", 0.9983, 0.2499, 0.3594], ["Ga", 0.2465, 0.9985, 0.3553], ["Ga", 0.0053, 0.7492, 0.3581], ["Ga", 0.2487, 0.5036, 0.3607], ["Ga", 0.5085, 0.2601, 0.3525], ["Ga", 0.7543, 0.0022, 0.3563], ["Ga", 0.4999, 0.7473, 0.3576], ["Ga", 0.757, 0.5069, 0.3571], ["As", 0.125, 0.125, 0.3121], ["As", 0.375, 0.375, 0.3121], ["As", 0.125, 0.625, 0.3121], ["As", 0.375, 0.875, 0.3121], ["As", 0.625, 0.125, 0.3121], ["As", 0.875, 0.375, 0.3121], ["As", 0.625, 0.625, 0.3121], ["As", 0.875, 0.875, 0.3121], ["Ga", 0.0, 0.0, 0.2675], ["Ga", 0.25, 0.25, 0.2675], ["Ga", 0.0, 0.5, 0.2675], ["Ga", 0.25, 0.75, 0.2675], ["Ga", 0.5, 0.0, 0.2675], ["Ga", 0.75, 0.25, 0.2675], ["Ga", 0.5, 0.5, 0.2675], ["Ga", 0.75, 0.75, 0.2675], ["As", 0.125, 0.375, 0.2229], ["As", 0.375, 0.125, 0.2229], ["As", 0.125, 0.875, 0.2229], ["As", 0.375, 0.625, 0.2229], ["As", 0.625, 0.375, 0.2229], ["As", 0.875, 0.125, 0.2229], ["As", 0.625, 0.875, 0.2229], ["As", 0.875, 0.625, 0.2229], ["Ga", 0.0, 0.25, 0.1783], ["Ga", 0.25, 0.0, 0.1783], ["Ga", 0.0, 0.75, 0.1783], ["Ga", 0.25, 0.5, 0.1783], ["Ga", 0.5, 0.25, 0.1783], ["Ga", 0.75, 0.0, 0.1783], ["Ga", 0.5, 0.75, 0.1783], ["Ga", 0.75, 0.5, 0.1783], ["As", 0.125, 0.125, 0.1337], ["As", 0.375, 0.375, 0.1337], ["As", 0.125, 0.625, 0.1337], ["As", 0.375, 0.875, 0.1337], ["As", 0.625, 0.125, 0.1337], ["As", 0.875, 0.375, 0.1337], ["As", 0.625, 0.625, 0.1337], ["As", 0.875, 0.875, 0.1337], ["Ga", 0.9968, 0.0039, 0.0893], ["Ga", 0.2482, 0.253, 0.0891], ["Ga", 0.9995, 0.4989, 0.0885], ["Ga", 0.2508, 0.7461, 0.0888], ["Ga", 0.502, 0.9971, 0.09], ["Ga", 0.7489, 0.2511, 0.0889], ["Ga", 0.4971, 0.5017, 0.0867], ["Ga", 0.7475, 0.7503, 0.0892], ["As", 0.1179, 0.3672, 0.0427], ["As", 0.3821, 0.1315, 0.0465], ["As", 0.1189, 0.8741, 0.0455], ["As", 0.3598, 0.6155, 0.0404], ["As", 0.6274, 0.3753, 0.0427], ["As", 0.8685, 0.1225, 0.0436], ["As", 0.62, 0.8702, 0.0432], ["As", 0.8658, 0.6201, 0.0456], ["Ga", 0.9779, 0.2567, 0.9979], ["Ga", 0.2831, 0.9722, 0.0139], ["Ga", 0.9993, 0.7354, 0.0041], ["Ga", 0.1977, 0.5108, 0.994], ["Ga", 0.5238, 0.2306, 0.9994], ["Ga", 0.7219, 0.0185, 0.0008], ["Ga", 0.4751, 0.7601, 0.0007], ["Ga", 0.7741, 0.4735, 0.9972], ["Mg", 0.1429, 0.196, 0.7548], ["Ti", 0.8991, 0.2601, 0.5155], ["O", 0.6294, 0.1314, 0.9741], ["O", 0.0214, 0.3399, 0.8813], ["Ti", 0.9107, 0.6112, 0.7658], ["O", 0.1151, 0.7952, 0.8534], ["Ti", 0.2685, 0.7338, 0.8521], ["O", 0.424, 0.7862, 0.8647], ["O", 0.3435, 0.6126, 0.6637], ["Mg", 0.9972, 0.2569, 0.6265], ["O", 0.7009, 0.7612, 0.5683], ["O", 0.8391, 0.1603, 0.8834], ["O", 0.8175, 0.6871, 0.7224], ["O", 0.9009, 0.9243, 0.8761], ["O", 0.1053, 0.0974, 0.8638], ["Ti", 0.7061, 0.7605, 0.6241], ["Mg", 0.391, 0.8386, 0.9216], ["Ti", 0.3336, 0.4027, 0.5193], ["O", 0.7879, 0.3229, 0.7906], ["O", 0.9312, 0.5608, 0.6541], ["Ti", 0.568, 0.3582, 0.7335], ["Ti", 0.8763, 0.2957, 0.738], ["O", 0.2787, 0.5485, 0.5288], ["Ti", 0.7961, 0.5986, 0.8525], ["O", 0.9589, 0.8004, 0.9524], ["O", 0.4938, 0.7019, 0.9468], ["O", 0.761, 0.9621, 0.9486], ["O", 0.8477, 0.3571, 0.6039], ["Ti", 0.6724, 0.3103, 0.8293], ["Mg", 0.688, 0.7569, 0.7544], ["Mg", 0.9669, 0.9638, 0.6305], ["O", 0.5437, 0.5159, 0.5005], ["O", 0.989, 0.8836, 0.574], ["Mg", 0.5222, 0.0534, 0.8375], ["Ti", 0.836, 0.848, 0.9181], ["O", 0.3804, 0.0283, 0.69], ["Mg", 0.9279, 0.3579, 0.8258], ["Mg", 0.1293, 0.8995, 0.543], ["O", 0.8121, 0.1394, 0.733], ["O", 0.709, 0.5985, 0.6396], ["O", 0.711, 0.362, 0.7095], ["O", 0.2547, 0.7327, 0.9145], ["O", 0.1417, 0.0214, 0.6545], ["O", 0.4491, 0.4266, 0.7001], ["O", 0.5642, 0.3909, 0.7955], ["O", 0.1739, 0.6851, 0.5872], ["Mg", 0.4594, 0.1954, 0.5834], ["O", 0.9668, 0.9105, 0.7072], ["O", 0.3715, 0.0579, 0.8682], ["O", 0.8517, 0.8135, 0.6363], ["Ti", 0.2734, 0.1244, 0.6654], ["O", 0.6039, 0.1092, 0.4643], ["O", 0.7134, 0.5211, 0.5573], ["O", 0.4449, 0.3439, 0.5524], ["O", 0.3369, 0.1996, 0.6237], ["Ti", 0.6216, 0.6431, 0.5303], ["Ti", 0.4486, 0.3274, 0.9039], ["O", 0.3807, 0.5933, 0.7587], ["O", 0.9416, 0.5864, 0.5717], ["Ti", 0.8694, 0.9926, 0.7453], ["O", 0.2539, 0.2361, 0.7073], ["Mg", 0.3587, 0.5938, 0.9273], ["Ti", 0.3401, 0.008, 0.5129], ["O", 0.8928, 0.3767, 0.9744], ["O", 0.6311, 0.5973, 0.8513], ["O", 0.241, 0.4756, 0.9406], ["Mg", 0.3198, 0.702, 0.5508], ["Mg", 0.2146, 0.6612, 0.7463], ["O", 0.4706, 0.027, 0.5469], ["O", 0.8666, 0.8871, 0.4722], ["Mg", 0.4388, 0.8754, 0.6711], ["O", 0.6259, 0.2171, 0.5756], ["Mg", 0.8958, 0.9582, 0.5302], ["Mg", 0.7794, 0.1847, 0.5982], ["O", 0.738, 0.5261, 0.946], ["O", 0.0076, 0.2092, 0.4801], ["O", 0.0017, 0.2742, 0.7751], ["Ti", 0.4566, 0.5961, 0.7111], ["Mg", 0.6408, 0.0868, 0.7548], ["Mg", 0.79, 0.0311, 0.8404], ["O", 0.9337, 0.5248, 0.815], ["Ti", 0.0344, 0.4543, 0.6826], ["O", 0.2023, 0.3154, 0.522], ["O", 0.4332, 0.2836, 0.9569], ["O", 0.1584, 0.5123, 0.7117], ["Mg", 0.8659, 0.5766, 0.5158], ["Mg", 0.65, 0.127, 0.5236], ["Ti", 0.4369, 0.8295, 0.7711], ["Mg", 0.3784, 0.1158, 0.7467], ["O", 0.7244, 0.2845, 0.4985], ["O", 0.0355, 0.6103, 0.4928], ["Mg", 0.0514, 0.6378, 0.8352], ["Ti", 0.9932, 0.183, 0.8968], ["O", 0.949, 0.6077, 0.8886], ["Mg", 0.9996, 0.7307, 0.6016], ["Mg", 0.277, 0.4008, 0.6801], ["Ti", 0.8303, 0.5124, 0.6061], ["Mg", 0.6027, 0.7931, 0.8565], ["O", 0.7396, 0.7333, 0.8944], ["O", 0.9699, 0.298, 0.6898], ["O", 0.3001, 0.2996, 0.8755], ["O", 0.66, 0.1465, 0.8135], ["O", 0.7802, 0.4212, 0.8633], ["Mg", 0.7535, 0.534, 0.6987], ["Ti", 0.1355, 0.922, 0.7012], ["Mg", 0.1104, 0.5624, 0.5458], ["O", 0.6064, 0.5697, 0.7355], ["Ti", 0.1267, 0.1652, 0.5214], ["O", 0.0169, 0.2277, 0.5582], ["Mg", 0.6102, 0.5939, 0.9158], ["O", 0.733, 0.676, 0.4898], ["Ti", 0.262, 0.1541, 0.8507], ["O", 0.0526, 0.0047, 0.5006], ["O", 0.9012, 0.1148, 0.6289], ["O", 0.3484, 0.826, 0.6167], ["Mg", 0.0804, 0.7018, 0.9208], ["O", 0.9223, 0.0007, 0.7979], ["O", 0.0825, 0.7761, 0.6547], ["O", 0.9056, 0.4755, 0.7319], ["O", 0.2775, 0.1337, 0.4821], ["O", 0.8184, 0.1097, 0.5371], ["O", 0.5587, 0.756, 0.7964], ["O", 0.0957, 0.6284, 0.979], ["O", 0.16, 0.0243, 0.7414], ["O", 0.2644, 0.8359, 0.5122], ["Mg", 0.6174, 0.3756, 0.5402], ["Mg", 0.1821, 0.4266, 0.8859], ["Ti", 0.243, 0.7272, 0.6423], ["O", 0.0506, 0.6838, 0.7685], ["O", 0.2776, 0.1747, 0.7953], ["O", 0.2211, 0.0459, 0.5516], ["O", 0.3806, 0.8903, 0.9803], ["O", 0.2527, 0.8023, 0.702], ["Mg", 0.5409, 0.57, 0.7984], ["O", 0.3791, 0.3717, 0.4623], ["O", 0.0273, 0.1735, 0.9512], ["O", 0.5778, 0.2481, 0.8817], ["Mg", 0.6787, 0.1021, 0.9134], ["O", 0.2934, 0.7816, 0.7928], ["O", 0.2141, 0.5777, 0.8506], ["Mg", 0.5004, 0.8677, 0.5807], ["O", 0.1234, 0.3867, 0.6412], ["O", 0.9126, 0.4168, 0.495], ["Mg", 0.8799, 0.451, 0.9166], ["O", 0.642, 0.9667, 0.8691], ["O", 0.7989, 0.6911, 0.8037], ["O", 0.4046, 0.9268, 0.4637], ["O", 0.5277, 0.2059, 0.7359], ["Mg", 0.9335, 0.7456, 0.6845], ["O", 0.4744, 0.4825, 0.9039], ["O", 0.4875, 0.7273, 0.544], ["O", 0.7248, 0.9285, 0.7505], ["O", 0.4913, 0.7765, 0.718], ["O", 0.4734, 0.9879, 0.7784], ["Mg", 0.0378, 0.9435, 0.8399], ["O", 0.5829, 0.86, 0.6352]]}, "definitions": "The barrier for holes is the channel's valence edge less the insulator's, and that for electrons is the insulator's conduction edge less the channel's. By our own rule, the glass's valence edge passes over one filled level for every 20 anions, which in oxides usually puts it 0.2 to 0.7 eV under the highest, and with nitrogen can put it further. Its conduction edge passes over up to as many empty levels that are spread over fewer than ten atoms.", "run_times": ["r²SCAN and HSE06 on the channel's crystal in our DFT code (8 atoms): 46 s on 16 vCPUs (Intel Xeon).", "melt, quench and vibrations of the glass with PET-MAD, 6 runs (120 atoms): 4,976 to 8,808 s each on 4 vCPUs (AMD EPYC).", "r²SCAN relaxation of the glass in our DFT code, 6 runs (120 atoms): 245 to 860 s each on 16 vCPUs (AMD EPYC, Intel Xeon).", "levels of the glass in our DFT code, once with HSE06 and twice with dielectric-dependent PBE0, 6 runs (120 atoms): 356 to 1,437 s each on 16 vCPUs (AMD EPYC, Intel Xeon).", "melt and quench of the insulator on the channel with PET-MAD, 10 runs (244 atoms): 561 to 2,334 s each on 16 vCPUs (AMD EPYC, Intel Xeon).", "r²SCAN relaxation of the stack in our DFT code, 10 runs (244 atoms): 209 to 630 s each on 16 vCPUs (AMD EPYC, Intel Xeon)."]}